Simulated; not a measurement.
{"formula": "La2Pd4AuSi3", "space_group": "P-4m2", "property": "Bader charges", "method": {"name": "r²SCAN, with Bader's analysis of the density", "program": "our DFT code", "known_error": "In our tests on over 100 crystals, our DFT code's and VASP's mean charges of an element differed by 0.01 e in the median, and by about 0.3 e at most, in perchlorates, where our DFT code's match a calculation with all the electrons."}, "notes": ["Sites are numbered by element in the order of the structure's list, and are given only where an element's atoms differ by 0.05 e or more.", "A Bader charge is not an oxidation state: in a salt it's usually smaller, and in an alloy it also counts how the atoms share the space.", "Our own script averages the atoms' charges, and gives any maximum of the density on a bond between two like atoms of a non-metal or metalloid to those atoms.", "Electrons between the atoms, as in an electride, count as an atom's unless the density has a maximum there.", "The values leave out spin–orbit coupling."], "values": {"mean_charges_e": {"La": 1.66, "Pd": -0.82, "Au": -0.59, "Si": 0.19}, "charges_of_unlike_sites_e": {"Si1": -0.08, "Si2": 0.32}, "mean_basin_volumes_Å3": {"La": 20.9, "Pd": 20.1, "Au": 21.0, "Si": 15.9}}, "structure": {"cell": {"a": 4.322, "c": 10.211}, "sites": [["La", "2g", 0, 0.5, 0.2554], ["Pd", "1a", 0, 0, 0], ["Pd", "1b", 0.5, 0.5, 0], ["Pd", "2g", 0, 0.5, 0.6498], ["Au", "1c", 0.5, 0.5, 0.5], ["Si", "1d", 0, 0, 0.5], ["Si", "2g", 0, 0.5, 0.8819]], "relaxed_in": "r²SCAN", "starting_structure": "a calculated one from the Alexandria database"}, "ground_state": {"method": "r²SCAN", "program": "our DFT code", "energy_above_hull_meV_per_atom": 71, "magnetic_order": "none"}, "run_times": {"this_property": ["Our DFT code, r²SCAN single point with Bader charges (10 atoms, 486 k-points): 51 s on 4 vCPUs (Intel Xeon)."]}}